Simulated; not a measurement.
{"formula": "Ba2AuSe", "space_group": "Pmmn", "property": "lattice thermal conductivity", "of": {"temperature_K": 600}, "method": {"name": "the phonons' Boltzmann equation with three-phonon, four-phonon and isotope scattering but none by electrons, and wave-like tunnelling between branches, on forces from r²SCAN+rVV10", "program": "The DFT code, phono3py 4.13 and FourPhonon 1.3, with our own scripts for the force constants", "known_error": "In our tests near 300 K, some in PBEsol, crystals that were too anharmonic for this method or had imaginary modes came out at 0.3 to 4 times the measured value."}, "notes": ["The crystal is taken as perfectly ordered, and any mixing of its elements on one kind of site, as in a solid solution, would usually lower the conductivity, and greatly if their masses differ widely.", "An element's sites are numbered in the order in which the structure lists them.", "The supercells' electrons are smeared by 0.2 eV, which weakens any anomaly that comes from the Fermi surface.", "Wavevectors q are in the reciprocal axes of the conventional cell.", "The values leave out spin–orbit coupling."], "caution": "Some of these results are doubtful; see the notes after them.", "structure": {"origin_choice": 2, "cell": {"a": 4.603, "b": 6.621, "c": 9.485}, "sites": [["Ba", "2a", 0.25, 0.25, 0.1277], ["Ba", "2a", 0.25, 0.25, 0.6357], ["Au", "2b", 0.25, 0.75, 0.617], ["Se", "2b", 0.25, 0.75, 0.115]], "relaxed_in": "r²SCAN+rVV10", "starting_structure": "a calculated one from the Open Quantum Materials Database"}, "values": {"conductivity_W_per_m_K": null}, "ground_state": {"method": "r²SCAN+rVV10", "program": "dft", "energy_above_hull_meV_per_atom": 100, "magnetic_order": "none"}, "notes_on_the_results": {"notes": ["The conductivity isn't settled, since in displacements as large as thermal motion's at 600 K the cubic forces are 33.1% of the harmonic ones, and we trust force constants of the lattice at rest only up to 30%. Its phonons' widths are on average 4.1% of their frequencies. The fitted force constants give no imaginary phonon.", "The solution itself came to 1.21 W/(m K), as a mean over directions. That and the figures below may be far off, and count as no values. In our tests, crystals that were too anharmonic mostly came out at 0.4 to 0.9 times their measured conductivities, but CuI at 4 times. The force constants were fitted to the forces in 140 randomly displaced supercells, without the long-range forces of Born charges, which need a gap.", "By direction, the solution came to 1.06 W/(m K) along a, 1.55 along b and 1.02 along c.", "In r²SCAN+rVV10 the crystal has no gap, or one of under 0.1 eV. Heat that electrons carry, which is most of a good metal's, is left out, and so is their scattering of phonons. In our test, InAs, InSb and black phosphorus, whose calculated gaps are under 0.1 eV, came within 13% of their measured conductivities. Cu, TiC and θ-TaN came within 15% of the lattice's part in published calculations that have that scattering, but W was 4 times as high. Al was about 2 to 3.5 times as high as published even without it. TiN, HfN, TaC and NbC, which were checked for their high values, were 4 to 9 times as high as published lattice parts.", "The heat capacity is 1.14 MJ/(m³ K). In displacements as large as classical thermal motion's, the cubic forces are 33% of the harmonic ones. The strongest bonds set that figure, which says little of a loosely held atom. Over all the modes, most of which carry little heat, the phonons' widths are on average 4.1% of their frequencies, and would be 2.1% without four-phonon scattering. Four-phonon collisions make 17% of the scattering of those that carry the heat.", "Half of the heat is carried by phonons below 37 cm⁻¹, and nine tenths below 69, in a spectrum that reaches 130. Half is carried by free paths of over 6.7 nm, in modes that hold 6.5% of the heat capacity. Half is carried by phonons that are faster than 1.3 km/s, and half by those that live longer than 5.0 ps. These medians follow whichever modes still carry the heat, so more scattering can raise them.", "By frequency, in steps of 10 cm⁻¹ from zero, the shares of the heat are 5, 14, 15, 20, 14, 12, 11 and 5%, with 4% above 80. By branch, counted from the lowest at each wavevector, the first 6 carry 21, 16, 17, 8, 6 and 4%, and the other 18 together 27%.", "These are the 8 modes with the largest shares of the heat on this mesh of 1,309 wavevectors, each with its number of equivalent wavevectors, its frequency, speed and lifetime, and their joint share: branch 3 at q = (1/17, 1/11, 0), ×4, 18 cm⁻¹, 2.9 km/s, 25 ps, 1.2%; branch 3 at q = (0, 1/11, 1/7), ×4, 19 cm⁻¹, 2.8 km/s, 24 ps, 1.2%; branch 1 at q = (1/17, 1/11, 1/7), ×8, 10 cm⁻¹, 1.3 km/s, 52 ps, 1.0%; branch 2 at q = (0, 1/11, 0), ×2, 6 cm⁻¹, 1.3 km/s, 150 ps, 1.0%; branch 3 at q = (1/17, 0, 0), ×2, 12 cm⁻¹, 2.8 km/s, 35 ps, 0.9%; branch 1 at q = (1/17, 0, 1/7), ×4, 8 cm⁻¹, 1.4 km/s, 69 ps, 0.8%; branch 3 at q = (1/17, 1/11, 1/7), ×8, 23 cm⁻¹, 2.9 km/s, 8.9 ps, 0.8%; branch 1 at q = (0, 1/11, 0), ×2, 6 cm⁻¹, 1.3 km/s, 140 ps, 0.8%. The modes nearest Γ also stand for the longer waves that the mesh misses, so their shares, and those of the lowest frequencies, depend on the mesh. The four-phonon rates are sampled at random, so the lifetime and share of a mode that is scattered mostly that way can be far off.", "It would be 23% higher without four-phonon scattering, the same with one isotope of each element, and the same by relaxation times. Tunnelling between modes gives 10% of it, or 0.13 W/(m K), which is left out of the shares of the heat above. Our own correction for the longest sound waves, which phono3py's mesh samples poorly, gives 5% of the conductivity. In grains of 100 nm, whose walls scatter every phonon, it is 1.07 W/(m K), or 88% as much. That includes 0.13 W/(m K) of tunnelling, which was calculated again with the walls' scattering added to the modes' widths. Of the heat in those grains, tunnelling aside, half is carried below 40 cm⁻¹ and nine tenths below 70, and the lowest three branches carry 49%. With tunnelling, the conductivity within such a grain is 0.94 W/(m K) along a, 1.37 along b and 0.90 along c. Tunnelling isn't calculated again for the mean values without four-phonon scattering and with one isotope of each element, but is held at 0.13 W/(m K).", "By the fitted force constants, the lowest optical mode at Γ is 32 cm⁻¹, moving the atoms mostly along a, with 55% of its kinetic energy on Au and 37% on Ba (26% on Ba2 and 10% on Ba1); and the lowest mode of the waves that double the cell, at q = (0, 0, 1/2), is 22 cm⁻¹, moving the atoms mostly along b, with 62% of its kinetic energy on Au and 36% on Ba (33% on Ba2). Under 40 cm⁻¹ the fit can be off by tens of cm⁻¹, and can hide a weak instability. A mode can be low because its atoms are heavy, so these shares needn't show which atom is held most loosely.", "At 600 K its phonons are strongly damped. Heat then also shifts their frequencies, which is left out, and can change the value by a third or more.", "A separate calculation of its harmonic spectrum, by frozen waves, found no imaginary mode at its own wavevectors.", "The remaining notes are on the crystal's structure and ground state.", "The crystal's relaxation began in space group Pmn2_1 with 8 atoms in the primitive cell, and ended within 0.03 Å of the higher symmetry of space group Pmmn."]}, "run_times": {"this_property": ["Drawing of randomly displaced supercells: 1 s on 4 vCPUs (AMD EPYC).", "r²SCAN+rVV10 single point, 144 runs: from 9 s (24 atoms, 24 k-points) to 99 s (40 atoms, 18 k-points) on 16 vCPUs, summing to 82 min.", "phono3py and FourPhonon, phonon Boltzmann transport with three-phonon scattering and randomly sampled four-phonon processes, after a fit of force constants to given forces (8 atoms, 1,309 three-phonon q-points): 4.0 min on 16 vCPUs (AMD EPYC).", "Together these used 23 vCPU-hours."]}}